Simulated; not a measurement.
{"material": "amorphous Fe₄₆Ni₃₉B₁₅", "nominal_atomic_percent": {"B": 15.0, "Fe": 46.0, "Ni": 39.0}, "how_its_cells_were_made": "The learned potential PET-OMat-S 1.0 cooled 4 melts of about 100 atoms (starting temperature 2500 to 2700 K) at 69 to 74 K/ps, with its pressure corrected to DFT's, to 45% of their starting temperature, and then to 300 K in a few ps. VASP, in r²SCAN at one k-point, with collinear spin from a ferromagnetic start, then relaxed each glass's atoms and volume at 0 K. So fast a quench leaves more disorder than a real glass has, and the composition may really crystallise or unmix.", "cell": "Number 4 of 4. One cell's values scatter about the glass's.", "atoms_in_the_cell": {"B": 16, "Fe": 47, "Ni": 40}, "structure": {"method": "A learned potential's quench, relaxed in r²SCAN by VASP.", "cubic_cell_side_angstrom": 10.268, "positions_angstrom": {"B": [[3.29, 6.72, 0.41], [9.93, 4.97, 4.92], [1.24, 0.46, 6.03], [10.02, 5.34, 3.24], [8.83, 9.49, 7.48], [2.11, 4.0, 8.97], [1.17, 2.02, 6.95], [6.5, 8.05, 5.38], [4.22, 9.56, 6.25], [2.14, 3.23, 2.99], [6.44, 5.43, 3.08], [3.41, 4.44, 2.57], [3.95, 8.64, 3.14], [5.34, 1.32, 9.46], [6.32, 5.35, 9.93], [5.73, 8.06, 8.87]], "Fe": [[7.85, 0.57, 0.46], [4.47, 8.2, 1.07], [8.26, 5.09, 6.37], [0.28, 9.08, 0.35], [2.63, 9.95, 4.55], [0.2, 8.26, 8.31], [9.22, 3.43, 8.03], [1.58, 0.18, 8.19], [10.13, 0.91, 4.41], [5.47, 6.11, 6.6], [3.88, 2.46, 4.02], [0.03, 3.15, 3.28], [0.23, 7.19, 2.37], [3.17, 1.18, 6.54], [1.78, 1.13, 2.69], [6.18, 3.75, 5.2], [7.95, 8.48, 3.91], [3.84, 0.23, 0.39], [9.16, 6.88, 0.1], [6.21, 9.56, 2.09], [4.94, 5.69, 1.5], [5.5, 3.56, 2.61], [2.14, 8.69, 6.67], [3.26, 2.2, 9.24], [2.14, 6.31, 8.46], [4.17, 7.72, 5.09], [7.72, 10.22, 5.65], [6.7, 7.33, 0.57], [9.58, 1.04, 6.85], [6.36, 4.38, 7.96], [4.56, 5.29, 4.17], [7.1, 2.58, 9.52], [2.71, 8.63, 9.52], [5.07, 3.66, 10.15], [7.16, 0.62, 8.14], [1.87, 4.82, 4.5], [5.49, 1.17, 5.91], [0.64, 6.46, 6.33], [1.18, 2.95, 1.01], [3.88, 3.69, 6.08], [0.43, 4.84, 9.74], [9.89, 3.21, 5.77], [10.18, 9.08, 5.71], [8.12, 0.35, 3.08], [5.46, 9.58, 4.46], [1.76, 2.34, 4.97], [7.93, 2.56, 2.15]], "Ni": [[6.08, 1.48, 3.61], [1.45, 5.05, 2.15], [0.16, 9.32, 3.13], [7.48, 2.52, 6.84], [7.12, 4.65, 1.33], [5.67, 7.41, 3.12], [6.99, 6.28, 4.78], [3.83, 4.54, 8.18], [4.05, 7.84, 7.61], [3.01, 6.03, 6.24], [0.87, 2.42, 8.88], [8.13, 2.2, 4.6], [9.57, 0.52, 9.18], [8.18, 4.46, 3.73], [6.07, 8.95, 7.07], [7.12, 6.63, 8.44], [9.26, 2.71, 0.12], [9.44, 4.71, 1.47], [2.94, 4.76, 0.31], [5.95, 9.67, 9.93], [9.91, 0.96, 1.64], [1.35, 6.92, 0.4], [9.51, 6.85, 4.53], [1.63, 0.71, 0.26], [5.15, 2.4, 7.81], [4.29, 10.24, 8.22], [5.75, 1.58, 1.18], [8.08, 8.77, 9.19], [3.1, 6.75, 2.64], [3.49, 2.55, 1.53], [1.57, 4.05, 7.06], [8.22, 4.81, 9.58], [8.08, 6.57, 2.44], [4.12, 0.37, 2.7], [9.56, 6.07, 8.11], [4.75, 6.41, 9.37], [8.25, 7.76, 6.54], [1.66, 7.62, 4.44], [2.27, 9.01, 1.9], [8.55, 8.8, 1.52]]}}, "density": {"method": "The volume that VASP's r²SCAN gave after the learned potential's quench.", "known_error": "Against 31 measured amorphous metals it was 3% high on average, and its root-mean-square error in a change was 9%.", "g_per_cm3": 7.89}}